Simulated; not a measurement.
{"formula": "Zn2SnSiN4", "space_group": "Pmn2_1", "property": "point defect", "of": {"defect": "Sb on Sn's site"}, "method": {"name": "HSE06 supercell at one k-point, with the atoms held where r²SCAN left them after a search in PBEsol, and corrected for its size", "program": "VASP 6.6.1, with our DFT code for the band gap and the permittivities, and pydefect 0.10.1 for the correction"}, "notes": ["Charges from +1 to −1 were calculated, in a supercell of 64 atoms whose images lie 10.0 Å apart. There, at one mean-value k-point, away from Γ, VASP relaxed eleven defect structures with PBEsol, and then, with r²SCAN, the best at each charge that the defect held. A relaxation stops, often at its first step in the second functional, once it is predicted to gain under 4 meV more in the first or 8 meV in the second, and that gain is counted. One that runs out of steps may have up to 50 meV left. The size correction (after Kumagai and Oba) uses a static permittivity of 9.6 to 11.1 by axis.", "VASP then ran HSE06 on four of the defect's structures and on the perfect cell, with the atoms held. Those are the states that were stable in r²SCAN or might become so, and the hybrid hasn't tested any other charge. The valence-band top is the perfect cell's highest level, moved by r²SCAN's step from its k-point to the true top, and the gap of 2.6 eV is HSE06's by our DFT code. These values leave out spin–orbit coupling, which hardly changes the ground state's gap.", "Only the nearest neighbours are listed, so longer bonds may be left out.", "The remaining notes are on the crystal's structure and ground state.", "The gap in r²SCAN is typically 20 to 30% too narrow, by our tests."], "caution": "Some of these results are doubtful; see the notes after them.", "structure": {"cell": {"a": 6.348, "b": 5.623, "c": 5.256}, "sites": [["Zn", "4b", 0.2486, 0.1654, 0], ["Sn", "2a", 0, 0.347, 0.5001], ["Si", "2a", 0, 0.6733, 0.0013], ["N", "2a", 0, 0.3771, 0.8934], ["N", "2a", 0, 0.6765, 0.3331], ["N", "4b", 0.2246, 0.8224, 0.8881]], "relaxed_in": "r²SCAN", "starting_structure": "a calculated one from the Alexandria database"}, "values": {"host_band_gap_eV": 2.55, "stable_charges": [1, 0], "further_charges_may_be_stable": true, "transition_levels": [{"charges": "+1/0", "above_valence_band_eV": null, "below_conduction_band_eV": null}]}, "ground_state": {"method": "r²SCAN", "program": "our DFT code", "energy_above_hull_meV_per_atom": 21, "magnetic_order": "none"}, "notes_on_the_results": {"notes": ["As the Fermi level rises through the gap, the defect's charge goes from +1 to 0. (+1/0) isn't settled: at a charge of 0, the study in r²SCAN, with self-interaction taken out, traps its electron, and the hybrid binds it less than that study does, and by under 0.6 eV if at all, on a structure from that study. Whatever that state's energy, the charges +1 and −1 cross 2.55 eV above the valence-band top and 0.00 eV below the conduction-band bottom, so the donor level is at least that deep. It isn't known whether the defect can turn negative.", "Counting from the valence-band top, the study from r²SCAN's energies, in the same gap, has (+1/0) at 2.23 eV. That study's energy at a charge of 0 isn't plain r²SCAN's, whose self-interaction tends to spread a carrier. The trapped electron's energy is taken from its orbital, as calculated in the same structure without that carrier. Not all of that study's levels are settled.", "At a charge of +1, it has 4 N at 2.00 to 2.03 Å, where Sn had 4 N at 2.05 to 2.08 Å.", "With self-interaction taken out, the study in r²SCAN traps an electron 0.33 eV from the conduction-band bottom, at a charge of 0. Methods can differ by half an eV or more on such a carrier, even on one structure.", "These further numbers aren't settled. A state at a charge of 0 isn't counted, since a carrier is bound less than in r²SCAN with its self-interaction taken out. If it is counted, then by HSE06's own states, at +1, 0 and −1, (+1/0) lies 0.01 eV inside the conduction band.", "No starting structure put a second electron into the first one's distortion, so a state with two may lie lower than any here, which would deepen its level or add one.", "HSE06 often makes so wide a gap too narrow, by a few tenths of an eV or, in the widest, by over 2 eV, so levels may lie further from one edge or both than is given, and one just inside the true gap may be missed."], "on_the_method": {"known_error": "Twenty donors' levels were 0.13 eV from measured ones on average, but the eight deeper than 0.1 eV were 0.3 off and the worst 1.2."}}, "run_times": {"this_property": ["Our DFT code, r²SCAN single point (16 atoms, 48 k-points): 18 s on 4 vCPUs (Intel Xeon Platinum 8124M).", "Our DFT code, HSE06 single point (16 atoms, 54 k-points): 41 s on 16 vCPUs (AMD EPYC).", "Our DFT code, r²SCAN single point with band energies (16 atoms, 108 k-points, bands at 4 k-points): 18 s on 4 vCPUs (AMD EPYC).", "Our DFT code, r²SCAN DFPT Γ-point phonons, permittivity and Born charges with their ground state (16 atoms, 96 k-points, further k-points of its own for the field's response): 69 s on 16 vCPUs (AMD EPYC).", "pydefect, finite-size charge corrections, 19 runs: 2 to 3 s each on 4 vCPUs, summing to 42 s.", "Its runs, timed or not, include those on the perfect crystal, and the semilocal search for the defect's structures."]}}